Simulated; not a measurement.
{"formula": "CuSi2P3", "space_group": "Imm2", "property": "phonon spectrum", "method": {"name": "harmonic phonons by finite displacements in r²SCAN", "program": "The DFT code for the forces and phonopy 4.13 for the dynamical matrices, with our own scripts for the force constants, their interpolation and the sums", "known_error": "In our tests on crystals that r²SCAN makes metals without moments, the entropy at 298 K was typically 2% from the measured one and at worst 13% too low (13 crystals), the highest optical frequency at Γ, without any longitudinal shift, typically 4% and at worst 14% (14), and the zone's boundary wasn't tested. Those tests had phonopy's usual interpolation, and not this one, which hasn't been tested against measurement. It's least sure for the softest sound waves, which it can make too stiff or too soft, and so for the displacements, above all in layers, chains or molecules."}, "notes": ["The force constants are from frozen waves at 5 distinct wavevectors, on a superlattice that is at least 7 Å across.", "The electrons are smeared by 0.15 eV, which weakens any anomaly that comes from the Fermi surface.", "On a superlattice under 10 Å across the displacements may be off by 5% or more, since it has few of the long waves on which they rest.", "The sums over the modes are given whether or not the crystal survives to each temperature, and leave out anharmonicity, thermal expansion and the electrons' part.", "The k-points can move a metal's low modes far: in our tests a denser mesh raised one by half in one metal, and made a large imaginary one real in another.", "An instability that the Fermi surface causes between the calculated wavevectors could be missed, as could a weak one to a uniform strain.", "The Debye temperature is that of a Debye spectrum with the same mean frequency, and can lie far from the usual one, which rests on the sound waves.", "Wavevectors q are in the reciprocal axes of the conventional cell. After ≡ comes the shortest equivalent one."], "caution": "Some of these results are doubtful; see the notes after them.", "structure": {"cell": {"a": 3.682, "b": 11.032, "c": 5.273}, "sites": [["Cu", "2a", 0, 0, 0], ["Si", "4d", 0, 0.3367, 0.0096], ["P", "2b", 0, 0.5, 0.2522], ["P", "4d", 0, 0.1664, 0.2505]], "relaxed_in": "r²SCAN", "starting_structure": "a calculated one from the Alexandria database"}, "values": {"has_imaginary_modes": false, "highest_frequency_cm-1": 528, "optical_frequencies_at_gamma_cm-1": [97, 169, 172, 184, 278, 285, 320, 326, 378, 423, 451, 455, 472, 498, 528], "frequencies_at_zone_boundary_cm-1": {"q = (0, 0, 1) ≡ (0, 1, 0)": [77, 96, 117, 122, 156, 156, 195, 214, 285, 322, 322, 384, 419, 462, 477, 481, 513, 521], "q = (0, 1/2, 1/2)": [78, 108, 124, 127, 129, 146, 195, 240, 281, 320, 341, 382, 440, 447, 476, 483, 513, 517], "q = (1/2, 0, 1/2)": [98, 100, 131, 177, 189, 194, 258, 289, 299, 348, 359, 381, 416, 424, 459, 468, 484, 504], "q = (1/2, 1/2, 0)": [114, 121, 135, 166, 192, 199, 241, 272, 290, 349, 352, 380, 425, 431, 459, 466, 493, 497]}, "dispersion_cm-1": {"(ζ, 0, 0)": {"ζ = 0": [0, 0, 0, 97, 169, 172, 184, 278, 285, 320, 326, 378, 423, 451, 455, 472, 498, 528], "ζ = 1/4*": [79, 90, 112, 164, 175, 182, 220, 279, 282, 329, 339, 368, 426, 447, 452, 479, 487, 511], "ζ = 1/2*": [115, 116, 135, 162, 191, 202, 242, 276, 290, 348, 363, 371, 426, 430, 454, 471, 493, 496], "ζ = 3/4*": [102, 114, 122, 147, 163, 207, 226, 248, 285, 334, 335, 365, 422, 455, 468, 476, 503, 505], "ζ = 1": [77, 96, 117, 122, 156, 156, 195, 214, 285, 322, 322, 384, 419, 462, 477, 481, 513, 521]}, "(0, ζ, 0)": {"ζ = 0": [0, 0, 0, 97, 169, 172, 184, 278, 285, 320, 326, 378, 423, 451, 455, 472, 498, 528], "ζ = 1/4*": [28, 38, 56, 97, 167, 168, 181, 272, 284, 320, 327, 379, 422, 455, 456, 476, 498, 527], "ζ = 1/2*": [53, 73, 97, 105, 160, 163, 174, 256, 283, 321, 327, 381, 421, 458, 464, 482, 500, 526], "ζ = 3/4*": [70, 96, 102, 126, 159, 163, 171, 234, 284, 322, 324, 383, 419, 461, 473, 482, 508, 524], "ζ = 1": [77, 96, 117, 122, 156, 156, 195, 214, 285, 322, 322, 384, 419, 462, 477, 481, 513, 521]}, "(0, 0, ζ)": {"ζ = 0": [0, 0, 0, 97, 169, 172, 184, 278, 285, 320, 326, 378, 423, 451, 455, 472, 498, 528], "ζ = 1/4*": [61, 75, 99, 103, 156, 163, 165, 268, 279, 320, 338, 382, 431, 451, 461, 478, 504, 522], "ζ = 1/2*": [79, 115, 118, 127, 129, 138, 194, 247, 282, 320, 352, 369, 440, 447, 478, 482, 514, 516], "ζ = 3/4*": [78, 105, 108, 109, 143, 150, 222, 225, 284, 321, 339, 370, 426, 458, 479, 482, 517, 517], "ζ = 1": [77, 96, 117, 122, 156, 156, 195, 214, 285, 322, 322, 384, 419, 462, 477, 481, 513, 521]}}, "density_of_states": {"bin_width_cm-1": 40, "percent_of_modes": [0, 2, 12, 9, 10, 4, 6, 6, 11, 6, 7, 13, 12, 1]}, "mean_frequency_cm-1": 303, "mean_frequency_by_element_cm-1": {"Cu": 158, "Si": 349, "P": 321}, "debye_temperature_of_the_mean_frequency_K": 581, "widest_gap_cm-1": 32, "branch_groups": [{"branches": 9, "range_cm-1": [0, 302], "kinetic_energy_percent": {"P": 41, "Cu": 31, "Si": 29}}, {"branches": 3, "range_cm-1": [320, 384], "kinetic_energy_percent": {"P": 89}}, {"branches": 6, "range_cm-1": [416, 528], "kinetic_energy_percent": {"Si": 55, "P": 44}}], "zero_point_energy_meV_per_atom": 56.4, "vibrational_free_energy_meV_per_atom": {"50 K": 56, "100 K": 55, "200 K": 45, "298 K": 27, "600 K": -67, "1000 K": -249}, "vibrational_entropy_J_per_K_mol_atoms": {"50 K": 1.2, "100 K": 5.1, "200 K": 14.0, "298 K": 21.4, "600 K": 37.1, "1000 K": 49.4}, "isochoric_heat_capacity_J_per_K_mol_atoms": {"50 K": 3.1, "100 K": 8.7, "200 K": 16.8, "298 K": 20.5, "600 K": 23.7, "1000 K": 24.5}, "isochoric_specific_heat_at_298_K_J_per_g_K": 0.577, "mean_on_site_force_constant_N_per_m": {"Cu": 117, "Si": 235, "P": 217}, "rms_displacement_along_one_axis_at_298_K_Å": {"Cu": 0.09, "Si": 0.076, "P": 0.076}, "rms_displacement_along_one_axis_at_0_K_Å": {"Cu": 0.045, "Si": 0.048, "P": 0.047}, "rms_displacement_by_axis_at_298_K_Å": {"Cu": {"a": 0.094, "b": 0.087, "c": 0.089}, "Si": {"a": 0.077, "b": 0.074, "c": 0.076}, "P": {"a": 0.079, "b": 0.074, "c": 0.076}}}, "ground_state": {"method": "r²SCAN", "program": "dft", "energy_above_hull_meV_per_atom": 5, "magnetic_order": "none"}, "notes_on_the_results": {"notes": ["For the interpolation, each force constant is shared among its pair's periodic images, with weights that fall as the seventh power of their distance, and the shares are then adjusted to meet Born and Huang's conditions of rotational invariance and zero stress. That leaves the modes at the superlattice's own wavevectors as they were calculated.", "The zone's boundary is listed only where a wave doubles the cell. The softest mode there has 73% of its kinetic energy on Cu and 26% on P, and moves the atoms mostly along a. Cu moves furthest.", "It's calculated as a metal, without LO–TO splitting, so if the real crystal has a gap, the top of each band of modes may be too low.", "The dispersion's lines are in the reciprocal axes of the conventional cell, and run from Γ up to the wave that doubles the primitive cell. A point with * is interpolated, which is least sure for the lowest branches, and can make a real mode imaginary, or an imaginary one real. On a superlattice under 10 Å across, a low mode with * can be off by half or more, as one was in our test of HfVGe.", "The remaining notes are on the crystal's structure and ground state.", "The crystal lies 5 meV per atom above another structure of this formula, one from Alexandria in space group Cc.", "The ground state's bands, in r²SCAN, touch or overlap only slightly, and that functional can close a real gap."]}, "run_times": {"this_property": ["r²SCAN single point, 50 runs: from 10 s (6 atoms, 840 k-points) to 73 s (12 atoms, 420 k-points) on 16 vCPUs, summing to 19 min.", "phonopy, phonon spectrum and thermal properties from given force constants (6 atoms): 2 s on 4 vCPUs (Intel Xeon).", "phonopy, phonon spectrum and thermal properties from given force constants (6 atoms): 2 s on 1 vCPU (Intel Xeon).", "phonopy, phonon density of states from given force constants (6 atoms): 1 s on 1 vCPU (Intel Xeon).", "phonopy, phonon dispersion from given force constants (6 atoms): 1 s on 1 vCPU (Intel Xeon).", "Together these used 5.0 vCPU-hours."]}}